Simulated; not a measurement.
{"material": "amorphous Si₆₄Mg₃₆ oxynitride with 29% N", "nominal_atomic_percent": {"Mg": 14.8, "N": 17.08, "O": 41.81, "Si": 26.31}, "how_its_cells_were_made": "The learned potential PET-MAD-S 1.6 cooled 6 melts of about 98 atoms (starting temperature 3800 to 4200 K) at 83 to 93 K/ps, with its pressure corrected to DFT's, to 45% of their starting temperature, and then to 300 K in a few ps. VASP, in r²SCAN+rVV10 without spin, then relaxed each glass's atoms and volume at 0 K. Springs kept the hot anions from pairing. So fast a quench leaves more disorder than a real glass has, and the composition may really crystallise or unmix.", "cells": 6, "density": {"method": "The volume that VASP's r²SCAN+rVV10 gave after the learned potential's quench.", "known_error": "It was 4% from the measured density (root mean square) in 45 oxide glasses and dense films.", "g_per_cm3": 2.82}, "thermal_conductivity": {"method": "Calculated by the harmonic theory of Allen and Feldman, in r²SCAN+rVV10 without spin, by our plane-wave PAW DFT code. That relaxed each cell's atoms again at its volume, to 0.003 eV/Å, and found its force constants by perturbation theory, at 500 eV and Γ. They were interpolated to 4×4×4 wavevectors, with the long-ranged forces of the Born charges. A mode's diffusivity sums its couplings to the others by the heat flux, and we gave that sum's delta function a Gaussian's standard deviation of 1.5 to 1.6 meV, which is four spacings of the lower half of the modes. The modes have Bose–Einstein statistics, and the structure is frozen at every temperature. Anharmonicity, the long free paths of sound waves, any electrons' heat and a film's interfaces are left out.", "known_error": "It usually reads low, and it failed its check on films. For about 55 bulk oxide glasses at room temperature, it gave a median 0.8 of the measured value, and 0.65 to 1.1 for eight in ten. About a quarter of those were measured as diffusivities, which we multiplied by our own heat capacities. For 19 oxide and nitride films the median was 0.8 too, but that range was 0.5 to 1.6, and it predicted the changes between one laboratory's films no better than assuming none. In–Zn and In–Ga–Zn oxides read 0.45 to 0.75, and no oxide of Hf or Zr could be checked. Other temperatures are nearly unchecked, and the cold values can be much lower still, as Si₃N₄'s was at 100 K.", "numerical_tests": "In tests on three to fourteen oxide cells each, other k-points, a higher cutoff or HSE06 moved the value at 300 K by under 2%. Twice the atoms moved Al₂O₃'s by 2%, and SiO₂'s by −1 ± 8%. VASP's force constants, with our own sum, agreed within 3% in two cells.", "at_300_k_w_per_m_k": 1.13, "its_standard_error_over_the_cells": 0.02, "by_cell_at_300_k_w_per_m_k": {"1": 1.11, "2": 1.11, "3": 1.17, "4": 1.22, "5": 1.07, "6": 1.11}, "thermal_diffusivity_at_300_k_mm2_per_s": 0.521, "by_temperature_w_per_m_k": {"100 K": 0.494, "150 K": 0.741, "200 K": 0.916, "250 K": 1.04, "300 K": 1.13, "400 K": 1.25, "500 K": 1.33, "600 K": 1.37}}, "minimum_thermal_conductivity": {"method": "Cahill and Pohl's formula, for comparison, with the speeds of sound from Voigt's averages of VASP's r²SCAN+rVV10 elastic constants. For those a learned potential proposed how the ions follow a strain.", "known_error": "For about 75 oxides and nitrides, the value at 300 K was a median 1.0 times the measured one, and 0.7 to 1.6 for eight in ten. Such cells' Young's moduli average about a fifth under the measured ones, so the speeds are probably a tenth low.", "longitudinal_and_transverse_speeds_km_per_s": [7.46, 4.22], "at_300_k_w_per_m_k": 1.3, "at_high_temperature_w_per_m_k": 1.7}, "thermodynamics": {"method": "Our harmonic sums over the same r²SCAN+rVV10 modes of our DFT code, at constant volume.", "known_error": "They weren't checked against measurements. They leave out anharmonicity, expansion, the glass transition and the configurational entropy.", "heat_capacity_j_per_g_k": {"100 K": 0.243, "150 K": 0.413, "200 K": 0.557, "250 K": 0.675, "300 K": 0.772, "400 K": 0.913, "500 K": 1.0, "600 K": 1.06}, "vibrational_entropy_at_300_k_j_per_k_and_mole_of_atoms": 13.4, "zero_point_energy_mev_per_atom": 97.0}, "vibrations": {"method": "Our sums over the same harmonic r²SCAN+rVV10 modes and Allen–Feldman diffusivities of our DFT code, with the cells pooled. A participation ratio is 1 where all atoms share a mode's energy equally.", "known_error": "They weren't checked against measurements. In four cells of various glasses, VASP's wavenumbers agreed within about 5 cm⁻¹ (root mean square). So small a cell describes the lowest band poorly, and overstates a localised mode's participation ratio.", "columns": ["per cent of the modes", "their mean diffusivity in mm²/s", "per cent of the conductivity at 300 K", "their mean participation ratio at Γ", "per cent of the infrared intensity at Γ, by the Born charges of every cell"], "by_wavenumber_per_cm": {"0 to 100": [3.0, 1.198, 10.9, 0.34, 0.4], "100 to 200": [11.6, 0.73, 25.0, 0.44, 1.8], "200 to 300": [14.5, 0.603, 24.1, 0.44, 3.4], "300 to 400": [13.8, 0.518, 17.6, 0.47, 6.1], "400 to 500": [12.6, 0.418, 11.3, 0.48, 9.0], "500 to 600": [9.6, 0.305, 5.3, 0.39, 8.6], "600 to 700": [6.2, 0.194, 1.8, 0.28, 5.1], "700 to 800": [6.0, 0.165, 1.2, 0.22, 7.7], "800 to 900": [5.9, 0.17, 0.9, 0.17, 17.5], "900 to 1000": [7.1, 0.197, 1.0, 0.18, 20.5], "1000 to 1100": [6.2, 0.225, 0.7, 0.16, 12.6], "1100 to 1200": [3.1, 0.234, 0.3, 0.1, 6.4], "1200 to 1300": [0.4, 0.06, 0.0, 0.03, 0.9]}}, "dielectric_response": {"method": "Perturbation theory in r²SCAN+rVV10 by our DFT code, on a shifted 2×2×2 mesh, with the ions' part from the harmonic modes at Γ. One soft mode can dominate that part in a cell, so these are medians over every cell.", "known_error": "These weren't themselves checked against measurements. In 356 oxide cells both constants were a median 2% above those of a method in VASP, whose static constant erred by about 25% against measured oxides. That one was 1.6 to 1.8 times too high for five of nine films with much La or Zr, and only 0.4 to 0.6 of the four highest measured constants, those of Nb₂O₅, SrTa₂O₆, LaLuO₃ and a bismuth borate.", "electronic_dielectric_constant": 2.93, "static_dielectric_constant": 7.63, "mean_born_charges_e": {"Mg": 2.07, "N": -2.13, "O": -1.82, "Si": 3.1}}, "run_times": ["r²SCAN+rVV10 relaxation, perturbation theory with a field and Allen–Feldman sums in our DFT code, 6 runs (95 to 102 atoms): 350 to 592 s each on 16 vCPUs (AMD EPYC, Intel Xeon)."]}